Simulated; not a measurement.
{"formula": "Zr2FeSi2", "space_group": "Immm", "property": "magnetic ground state among collinear orders", "method": {"name": "r²SCAN", "program": "dft", "known_error": "On metals of V to Ni other than oxides and halides in our tests, it told rightly whether a magnet has a net moment or is an antiferromagnet in 82 of 96, made strong magnets' net moments 14% too large on average, and gave moments to 13 of 22 that have no magnetic order. Its competing phases and elements may have used any of our builds. Put on one zero, their energies agreed within 0.13 meV per atom in nine of ten, but about one magnetic run in fifty ended in another state."}, "notes": ["The moments are spins alone, and a site's is that within a sphere whose radius is about 0.4 of its atom's shortest bond.", "r²SCAN puts the magnetic metals Cr, Fe and Co too low in energy beside many of their compounds, so one that has been made can seem unstable, most of all where that element is among its competing phases.", "Plain r²SCAN's moments in the antiferromagnetic metals that we tested were about right where the measured ones are large, but 1 to 2 μB too high where those are about 2 μB or less. Plain r²SCAN also gives moments, small or large, to many metals that have no magnetic order."], "caution": "Some of these results are doubtful; see the notes after them.", "structure": {"cell": {"a": 3.787, "b": 5.274, "c": 8.156}, "sites": [["Zr", "4i", 0, 0, 0.294], ["Fe", "2b", 0, 0.5, 0.5], ["Si", "4g", 0, 0.2676, 0]], "relaxed_in": "r²SCAN", "starting_structure": "a calculated one from the Alexandria database"}, "values": {"magnetic_order": "antiferromagnetic", "kind_of_order_is_decided_in_this_method": true, "net_moment_μB_per_formula_unit": 0.0, "site_moments_μB": {"Fe": [2.31, -2.31]}, "list_of_orders_from_another_structure_or_filling": [{"order": "the ground state's order (spins opposed in all of the Fe–Fe pairs at 3.83 Å and 3/5 at 5.20 Å)", "energy_meV_per_magnetic_atom": -70}, {"order": "spins opposed in all of the Fe–Fe pairs at 3.83 Å and half at 5.20 Å", "energy_meV_per_magnetic_atom": -56}, {"order": "spins opposed in all of the Fe–Fe pairs at 3.83 Å and 2/5 at 5.20 Å", "energy_meV_per_magnetic_atom": -30}, {"order": "spins opposed in none of the Fe–Fe pairs at 3.83 Å and 4/5 at 5.20 Å", "energy_meV_per_magnetic_atom": -8.8}, {"order": "parallel spins", "energy_meV_per_magnetic_atom": 0}]}, "ground_state": {"method": "r²SCAN", "program": "dft", "energy_above_hull_meV_per_atom": 29}, "notes_on_the_results": {"notes": ["By their coarse meshes of k-points, the list's energies can be several meV off.", "The runs in the list of orders had another structure, spin state or filling of the orbitals than the ground state, so their energies don't measure the coupling of its spins.", "Another structure of this formula, one built by analogy with a form of Zr₂CoSi₂, in space group C2/m, lies 16 meV per atom below the crystal.", "Spins are opposed in all of the Fe–Fe pairs at 3.79 Å and in half at 5.21 Å. The spins form alternating (110) layers, 3.1 Å apart.", "This is the lowest state found from 11 collinear starts. The list's distances and energies, per Fe, are from rougher runs with fewer k-points, on the structure to which parallel spins first relaxed. With the two compared states relaxed and with the full k-points, this state lies 39 meV per Fe below parallel spins. The list leaves out further states, from +24 up.", "Parallel spins gain 33 meV per Fe in another structure, to which an opposed order led, and the comparison allows for that."]}}